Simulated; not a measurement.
{"formula": "La3RhPd2Sn3", "space_group": "P-62m", "property": "plasma frequency and Fermi velocity", "method": {"name": "r²SCAN", "program": "The DFT code and BoltzTraP2 26.3.1", "known_error": "In our tests on 28 metals, its plasma frequencies missed the measured ones by 13% in the median and were mostly too high, most of all in the magnets Fe and FeSn, at 1.7 and 2.6 times the measured."}, "notes": ["BoltzTraP2 interpolated the bands from 108 irreducible k-points. The sums over the Fermi surface are at 300 K, without spin–orbit coupling. The plasma frequency is Drude's, unscreened. All electrons are taken to have one mean free path λ, which isn't calculated. Correlations that make electrons heavier are left out."], "structure": {"cell": {"a": 7.663, "c": 4.194}, "sites": [["La", "3f", 0.413, 0, 0], ["Rh", "1a", 0, 0, 0], ["Pd", "2d", "1/3", "2/3", 0.5], ["Sn", "3g", 0.7567, 0, 0.5]], "relaxed_in": "r²SCAN", "starting_structure": "a calculated one from the Open Quantum Materials Database"}, "values": {"plasma_frequency_eV": 2.65, "rms_fermi_velocity_1e5_m_per_s": 4.42, "resistivity_times_mean_free_path_1e-16_ohm_m2": 32.3, "lowest_plasma_frequency_eV": 2.31, "highest_plasma_frequency_eV": 3.22, "resistivity_times_mean_free_path_along_best_axis_1e-16_ohm_m2": 21.5, "resistivity_times_mean_free_path_along_worst_axis_1e-16_ohm_m2": 43.0}, "ground_state": {"method": "r²SCAN", "program": "dft", "energy_above_hull_meV_per_atom": 0, "magnetic_order": "none"}, "notes_on_the_results": {"notes": ["The plasma frequency is 2.31 eV in the ab plane and 3.22 along c, with a root mean square of 2.65. On their own k-mesh, these sums have 0.33 states per eV and atom at the Fermi level.", "The resistivity times λ is 43.0 × 10⁻¹⁶ Ω m² in the ab plane and 21.5 along c, with a harmonic mean of 32.3."]}, "run_times": {"this_property": ["r²SCAN single point with band energies (9 atoms, 250 k-points, bands at 42 k-points): 28 s on 4 vCPUs (AMD EPYC).", "r²SCAN single point with band energies, 2 runs (9 atoms, 250 k-points): 16 s (bands at 108 k-points) and 25 s (bands at 320 k-points) on 16 vCPUs (AMD EPYC).", "BoltzTraP2, band interpolation and Boltzmann transport, 2 runs (9 atoms, 5 bands): 4 s (42 irreducible k-points) and 4 s (108 irreducible k-points) on 4 vCPUs (AMD EPYC).", "Together these used 13 vCPU-minutes."]}}